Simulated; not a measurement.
{"formula": "Ce3Cu4Ge4", "space_group": "Immm", "property": "altermagnetism and spin splitting", "method": {"name": "r²SCAN", "program": "dft", "known_error": "Its classing of a given order agreed with a second analysis for all 137 antiferromagnets in our tests, so it is as sure as the calculated order and structure."}, "notes": ["The remaining notes are on the crystal's structure and ground state.", "r²SCAN leaves the 4f electron of trivalent Ce at the Fermi level, which can make an insulator a metal. A partly filled 4f shell has several states in r²SCAN, and a calculation can end in one that is up to 0.1 eV per atom above the lowest.", "r²SCAN can give a metal moments that are too large, or that the real one lacks, and can choose the wrong order."], "caution": "The crystal's structure or ground state is in some doubt; see the notes after the results.", "structure": {"cell": {"a": 4.357, "b": 6.686, "c": 14.253}, "sites": [["Ce", "2a", 0, 0, 0], ["Ce", "4j", 0.5, 0, 0.3651], ["Cu", "8l", 0, 0.3155, 0.3354], ["Ge", "4h", 0, 0.1869, 0.5], ["Ge", "4i", 0, 0, 0.2162]], "relaxed_in": "r²SCAN", "starting_structure": "a calculated one from the Materials Project"}, "values": {"is_altermagnet": false, "largest_spin_moment_within_a_sphere_μB": 0.83}, "ground_state": {"method": "r²SCAN", "program": "dft", "energy_above_hull_meV_per_atom": 24, "magnetic_order": "antiferromagnetic", "kind_of_order_is_decided_in_this_method": false}, "notes_on_the_results": {"notes": ["In the calculated order, spins are opposed in all of the Ce1–Ce2 pairs at 3.86 Å and in all of the Ce1–Ce1 pairs at 4.36 Å. An element's sites are numbered as they come in the structure. The real crystal's pattern can be another.", "It isn't an altermagnet, since a translation takes one spin's atoms to the other's, which makes the two spins' bands the same at every k-point. None of the orders that were searched is one.", "The remaining notes are on the crystal's structure and ground state.", "Another structure of this formula, one from OQMD in space group Immm too but with its atoms arranged differently, lies 22 meV per atom below the crystal.", "The magnetic order is undecided, since the states that were compared may fill their orbitals differently."]}}